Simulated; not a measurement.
{"material": "amorphous Si₅₁Al₃₉Zr₁₀ oxynitride with 39% N", "family": "silicate glasses and oxynitrides", "design": {"base": "Si", "second": "Al", "second_percent": 39, "third": "Zr", "third_percent": 10, "fourth": null, "fourth_percent": 0, "nitrogen": 39}, "nominal_atomic_percent": {"Al": 15.54, "N": 23.46, "O": 36.7, "Si": 20.32, "Zr": 3.98}, "method": "One cell of this glass, which learned potentials quenched from the melt and DFT then relaxed. One cell's values scatter about the glass's. Springs kept the hot anions from pairing. So fast a quench leaves more disorder than a real glass has, and the composition may really crystallise or unmix. VASP then calculated the cells in r²SCAN+rVV10 at one k-point, without spin. A cell counts as relaxed if no force is over 0.15 eV/Å. A learned potential proposes how the ions follow a strain or a field, and directions in which it slides are pinned. That can leave one cell's modulus a fifth too high. The moduli are Voigt's averages, an upper bound. Neighbours are counted within 1.32 times the cation's usual distance to its three nearest anions, and their means are over the cations. The mean bond length averages each kind of bond's median. The formation energy is from the elements' crystals and molecules, whose runs had their own cutoff and k-meshes, with no correction. The electrons' responses are plain r²SCAN's. The spectrum is of independent electrons on a finer mesh, with the empty bands raised by HSE06's shift. Tauc's line is fitted where α is 30,000 to 200,000 per cm, and no gap is given where it ends well below the cells' lowest transitions. The index is at 633 nm, from ε∞ in a finite field, with that spectrum's dispersion.", "check_against_measurements": {"summary": "Against measurements on dense films and bulk glasses of oxides and oxynitrides, this method's mean error, and its root-mean-square error in a change, were: density 1% low and 5% (45 cases); Young's modulus 18% low and 21% (29 cases); index 1% high and 3% (34 cases); dielectric constant κ 3% low and 37% (76 cases); Tauc gap 13% low and 23% (31 cases, and 1 with no value). Over amorphous materials of all sorts, they were 1% high and 2% for 50 bond lengths, and 1% high and 13% for 53 coordination numbers. No formation energy or thermal conductivity was compared.", "properties": {"density": {"bar": "met", "least_change_taken_as_resolved": "12%"}, "Young's modulus": {"bar": "missed, with an error in a change of 21% (23% among films), against a bar of 11% and 64% for predicting no change", "least_change_taken_as_resolved": "26%"}, "refractive index": {"bar": "missed, with an error in a change of 4.1% among films, against a bar of 3.5% and 19% for predicting no change", "least_change_taken_as_resolved": "7%"}, "dielectric constant κ": {"bar": "missed, with an error in a change of 37% (45% among films), against a bar of 15% and 90% for predicting no change", "least_change_taken_as_resolved": "57%"}, "Tauc gap": {"bar": "missed, with an error in a change of 23%, against a bar of 9% and 39% for predicting no change", "least_change_taken_as_resolved": "26%"}, "mean bond length": {"bar": "missed, with an error in a change of 2.7% among films, against a bar of 2% and 22% for predicting no change", "least_change_taken_as_resolved": "4%"}, "mean coordination number": {"bar": "missed, with an error in a change of 13% (15% among films), against a bar of 10% and 69% for predicting no change", "least_change_taken_as_resolved": "17%"}}}, "atoms_in_the_cell": {"Al": 15, "N": 23, "O": 36, "Si": 20, "Zr": 4}, "density_g_per_cm3": 3.167, "youngs_modulus_gpa": 148.173, "mean_coordination": 4.333, "mean_bond_length_angstrom": 1.815, "formation_energy_ev_per_atom": -2.307, "static_dielectric_constant": 8.612, "refractive_index": 1.841, "tauc_gap_ev": 4.166, "bulk_modulus_gpa": 114.528, "shear_modulus_gpa": 57.683, "electronic_dielectric_constant": 3.303, "hse06_gap_between_levels_at_gamma_ev": 4.098, "failures": [], "structure_from_the_learned_potential": {"cubic_cell_side_angstrom": 10.544, "positions_angstrom": {"Al": [[3.137, 8.392, 6.43], [8.265, 3.588, 7.783], [0.961, 10.38, 9.227], [4.64, 10.288, 2.96], [4.234, 8.995, 10.496], [4.506, 7.168, 3.705], [2.254, 5.004, 10.128], [7.634, 6.867, 6.765], [10.236, 6.361, 5.422], [5.823, 4.114, 6.418], [5.957, 9.468, 5.351], [7.307, 7.948, 9.861], [4.299, 3.105, 0.714], [9.4, 0.265, 4.84], [0.65, 3.228, 6.743]], "N": [[2.793, 3.187, 9.618], [5.621, 5.708, 3.165], [0.605, 8.03, 5.615], [9.141, 9.325, 3.738], [9.581, 10.19, 6.615], [2.303, 4.04, 7.018], [0.709, 8.797, 8.431], [2.514, 8.141, 10.459], [7.914, 9.412, 0.19], [7.058, 4.211, 0.28], [1.525, 5.037, 1.259], [9.384, 7.136, 7.304], [1.101, 6.056, 9.033], [9.539, 2.502, 7.073], [4.036, 4.987, 0.624], [3.284, 6.942, 2.346], [9.16, 4.735, 8.934], [5.75, 7.953, 0.449], [3.094, 7.333, 4.952], [3.318, 4.227, 3.519], [1.216, 8.566, 2.777], [1.088, 1.106, 7.869], [4.93, 9.98, 9.088]], "O": [[6.637, 2.384, 6.58], [3.613, 1.638, 7.392], [1.636, 2.022, 5.562], [10.161, 10.351, 1.285], [5.385, 3.122, 2.13], [5.857, 0.561, 4.674], [0.426, 2.725, 0.397], [7.957, 6.536, 0.043], [1.033, 5.991, 4.238], [5.938, 3.317, 4.608], [7.399, 2.383, 8.894], [6.097, 10.354, 1.988], [2.67, 10.051, 6.165], [9.704, 0.462, 9.331], [8.109, 1.56, 0.677], [7.301, 7.907, 2.572], [7.294, 5.033, 6.88], [3.446, 0.821, 3.587], [0.363, 0.528, 3.731], [4.917, 8.615, 6.55], [4.702, 5.303, 5.859], [9.448, 4.717, 1.216], [0.421, 3.251, 2.973], [1.973, 0.543, 10.398], [2.823, 2.316, 1.455], [5.079, 8.829, 3.925], [7.244, 8.148, 5.378], [6.504, 10.332, 7.1], [6.759, 7.844, 8.154], [8.249, 1.572, 4.577], [4.941, 3.574, 7.956], [10.495, 4.987, 6.585], [8.816, 6.537, 4.427], [5.466, 2.026, 10.334], [3.637, 9.495, 1.63], [3.047, 7.542, 7.929]], "Si": [[8.517, 5.009, 10.474], [9.921, 0.979, 7.637], [2.977, 5.298, 2.049], [5.088, 4.095, 3.375], [2.493, 8.252, 1.624], [1.536, 7.612, 4.247], [8.924, 0.199, 0.269], [10.227, 5.774, 8.128], [6.753, 1.864, 5.002], [3.337, 3.229, 8.01], [8.192, 7.951, 3.95], [10.492, 9.753, 2.789], [0.279, 3.96, 1.544], [6.769, 9.023, 1.437], [5.691, 9.128, 7.889], [1.817, 7.618, 8.992], [1.904, 2.119, 0.101], [2.25, 0.927, 6.681], [10.34, 8.648, 6.976], [7.039, 2.577, 10.524]], "Zr": [[5.628, 1.369, 8.26], [2.823, 5.219, 5.391], [5.903, 5.867, 1.138], [1.971, 2.029, 3.487]]}}, "structure_relaxed_by_dft": {"cubic_cell_side_angstrom": 10.534, "positions_angstrom": {"Al": [[3.156, 8.389, 6.426], [8.261, 3.573, 7.771], [0.96, 10.363, 9.226], [4.651, 10.289, 2.971], [4.232, 9.006, 10.487], [4.507, 7.162, 3.712], [2.257, 4.992, 10.123], [7.623, 6.856, 6.766], [10.222, 6.348, 5.415], [5.812, 4.122, 6.421], [5.97, 9.464, 5.345], [7.308, 7.941, 9.854], [4.288, 3.098, 0.704], [9.389, 0.272, 4.831], [0.648, 3.227, 6.724]], "N": [[2.808, 3.173, 9.623], [5.609, 5.704, 3.154], [0.596, 8.008, 5.606], [9.121, 9.322, 3.725], [9.572, 10.176, 6.598], [2.299, 4.034, 7.019], [0.704, 8.78, 8.427], [2.518, 8.141, 10.454], [7.911, 9.407, 0.186], [7.038, 4.216, 0.268], [1.51, 5.027, 1.261], [9.379, 7.12, 7.292], [1.114, 6.042, 9.023], [9.535, 2.496, 7.058], [4.02, 4.986, 0.629], [3.265, 6.94, 2.365], [9.165, 4.713, 8.929], [5.748, 7.952, 0.438], [3.092, 7.331, 4.954], [3.306, 4.223, 3.521], [1.206, 8.561, 2.772], [1.091, 1.087, 7.867], [4.939, 9.981, 9.08]], "O": [[6.633, 2.388, 6.577], [3.615, 1.629, 7.385], [1.632, 2.022, 5.557], [10.155, 10.351, 1.279], [5.366, 3.115, 2.13], [5.846, 0.566, 4.664], [0.42, 2.718, 0.403], [7.967, 6.533, 0.028], [1.041, 5.98, 4.227], [5.92, 3.319, 4.61], [7.398, 2.38, 8.892], [6.1, 10.355, 1.986], [2.667, 10.035, 6.151], [9.689, 0.462, 9.317], [8.107, 1.566, 0.689], [7.286, 7.892, 2.564], [7.289, 5.03, 6.883], [3.444, 0.819, 3.596], [0.362, 0.529, 3.726], [4.928, 8.604, 6.539], [4.685, 5.303, 5.847], [9.419, 4.704, 1.223], [0.401, 3.242, 2.984], [1.97, 0.533, 10.4], [2.816, 2.316, 1.464], [5.085, 8.822, 3.923], [7.25, 8.129, 5.374], [6.51, 10.324, 7.079], [6.759, 7.839, 8.151], [8.242, 1.58, 4.563], [4.938, 3.576, 7.952], [10.491, 4.976, 6.573], [8.819, 6.518, 4.39], [5.458, 2.026, 10.324], [3.645, 9.492, 1.64], [3.049, 7.547, 7.926]], "Si": [[8.506, 5.002, 10.459], [9.913, 0.974, 7.622], [2.959, 5.299, 2.054], [5.076, 4.096, 3.375], [2.493, 8.251, 1.629], [1.538, 7.608, 4.239], [8.916, 0.204, 0.265], [10.221, 5.763, 8.122], [6.745, 1.872, 4.992], [3.333, 3.224, 8.005], [8.188, 7.937, 3.937], [10.474, 9.746, 2.784], [0.263, 3.952, 1.552], [6.767, 9.019, 1.432], [5.695, 9.123, 7.88], [1.816, 7.611, 8.991], [1.899, 2.112, 0.106], [2.245, 0.922, 6.673], [10.33, 8.635, 6.966], [7.032, 2.575, 10.522]], "Zr": [[5.63, 1.374, 8.246], [2.801, 5.224, 5.392], [5.894, 5.868, 1.131], [1.972, 2.035, 3.483]]}}, "run_times": ["melt and quench on the learned potential PET-MAD-S 1.6 (with VASP's single points, to correct its pressure), 6 runs (98 to 103 atoms): 4,060 to 6,754 s each on 4 vCPUs (AMD EPYC, Intel Xeon).", "r²SCAN+rVV10 relaxation in VASP, 6 runs (98 to 103 atoms): 163 to 332 s each on 16 vCPUs (AMD EPYC, Intel Xeon).", "r²SCAN response to a field in VASP, 4 runs (98 to 103 atoms): 1,233 to 1,425 s each on 16 vCPUs (AMD EPYC).", "r²SCAN+rVV10 force constants in VASP, 4 runs (98 to 103 atoms): 550 to 678 s each on 16 vCPUs (AMD EPYC).", "r²SCAN+rVV10 elastic constants in VASP, 6 runs (98 to 103 atoms): 536 to 853 s each on 16 vCPUs (AMD EPYC, Intel Xeon).", "HSE06 levels in VASP, 4 runs (98 to 103 atoms): 96 to 157 s each on 16 vCPUs (AMD EPYC, Intel Xeon).", "r²SCAN optical spectrum in VASP, 4 runs (98 to 103 atoms): 351 to 650 s each on 16 vCPUs (AMD EPYC, Intel Xeon)."]}